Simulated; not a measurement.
{"what": "Modifying a surface, as before an etch: added I, on bare InP(110)", "coverage": "12 I atoms in the cell, which is 8.2 per nm², or 2 for each (1×1) cell of the unreconstructed face", "series": "The coverage changes, through 2, 4, 6, 8, 12, 16 and 18 in the cell.", "method": "Plane-wave PAW DFT in our DFT code, with a smooth cutoff centred on 570 eV, a Γ-centred 3×3 mesh, a dipole correction, and Gaussian smearing of 0.02 eV, extrapolated to zero. Slabs and gases were relaxed in r²SCAN+rVV10. RPBE, rev-vdW-DF2 and HSE06 are single points on the r²SCAN+rVV10 structures and lattice, and of those only rev-vdW-DF2 has dispersion. The cell keeps the untreated lattice, so a modified layer can be strained. Energies have no zero-point, thermal or spin–orbit terms, and none is a barrier. Each slab's energy had a search for lower electronic states, spin-polarised ones included (a lighter one in HSE06). Each gas is the lowest of a few shapes, in each functional's own lowest spin, which needn't be the measured ground state.", "starting_surface": "In₃₀P₃₀, over 147.0 Å². The slab was cut from the bulk crystal, with 5 atomic layers and a bare, relaxed back. The lowest 2 are held.", "search": "Basin hopping with short anneals, on the learned potentials PET-MAD-XS and PET-MAD-S (1.6), which have no spin, tried 15,300 structures, with the added atoms on the surface, in its bonds and beneath it. From the lowest, 200 more were tried on another learned potential. The lowest structures at a lower coverage (repeated at other sites), at a neighbouring coverage (after a further search) and with other added elements were also tried here, first on a learned potential. The structure shown was missed by this coverage's own search, and found by a further search from a neighbouring coverage's lowest. The surface's own atoms could move, but none was added or lost. A structure didn't count if a molecule had come off, if two like added atoms had bonded, if one lay among the held atoms, or if it stood over 6 Å above the starting top. DFT calculated 26 of them and relaxed 8, with PET-MAD-S choosing the optimiser's steps. The lowest in this cell needn't be the real surface's form, nor one that it can reach.", "known_errors": "This kind's check against measurements passed for structures, and missed for energies and levels. In r²SCAN+rVV10, 25 bond lengths of adatoms on metals, Si and Ge were off by a mean 1.3% (0.03 Å), and the commonest site was right in all 30 layers, though for I on Ni(100) the lowest structure was a rebuilt one, and not the measured overlayer. It overbound H, O, Cl and I on metals by a mean 12% of the bond to the free atom (0.41 eV in 14 cases, against a mark of 8%), and by 28% in the four with a halogen. On those 14, rev-vdW-DF2 erred by 12% and RPBE by 5%. They take the lowest calculated coverage, which can be below the measured one. In r²SCAN+rVV10, eight changes of a work function, ionisation energy or electron affinity were off by a mean 38% (0.51 eV, against a mark of 25%), and 11 of 12 measured signs were right. The largest error was 87% (2.6 eV), for O on diamond, where the search found a rebuilt layer that the real surface needn't have. No binding energy was checked on a semiconductor. Against nine measured enthalpies of reactions among main-group gases, the bare electronic energies were off by a mean 2% (0.16 eV) in r²SCAN+rVV10, 8% in RPBE, 5% in rev-vdW-DF2 and 2% in HSE06. Against four of tungsten's fluorides, which also lack spin–orbit coupling, r²SCAN+rVV10 overbound by a mean 7% (0.9 eV). Removal energies haven't been checked against measurements, and aren't etch rates. They can jump by several eV between coverages, with how well the hole heals. Of about 1,600 whose remaining atoms another calculation also reached, a fifth were over 10% lower with the rest in its lowest known form. RPBE's removal energies can be far below the others'. In one test each on Si, TiN and HfO₂, relaxing the slabs in RPBE at its own volume raised them by 1, 5 and 19% (up to 0.65 eV), which closed under a fifth of that difference. A second search, twice as hard and from another seed, ended over 0.05 eV a cell above or below the first in 3 of 78 plain overlayers, and in 33 of 76 rebuilt layers. Those 33 differed by a median 3% of the mean reaction energy (0.04 eV), and four by over 10%. On the same structures and one k-point, VASP differed from our DFT code by a mean 0.7% in both 173 reaction energies (0.01 eV) and 100 removal energies (0.03 eV). Lower structures can still have been missed. A rebuilt layer's shift of levels depends on the structure that its search ended in, which all the methods share. In 76 such layers a second search moved it by a mean 22% (0.24 eV) in r²SCAN+rVV10, and by up to 2 eV, with a change of sign. It moved 78 plain overlayers' shifts by a mean 4%, and seven of those by 0.05 to 0.5 eV.", "lowest_structure_in_r²SCAN+rVV10": "Back bonds broken in the cell: 14. Added atoms that lie beneath a neighbour: 2. Atoms other than H, N, O, S and halogens that lie over 1.2 Å from the starting places that they best match: 2 In (up to 7.6 Å; 2 lifted by over 1.5 Å, and at most 4.4) and 4 P (up to 7.0 Å; 4 lifted by over 1.5 Å, and at most 4.3). New bonds among the surface's own atoms: 3 In–P and 5 P–P.", "reaction_energies_eV (negative is downhill)": [{"reaction": "1/2 I₂(g) → I(surface)", "mean_from_the_starting_surface": {"r²SCAN+rVV10": -1.24, "RPBE": -0.78, "rev-vdW-DF2": -1.12, "HSE06": -0.99}, "methods_on_its_sign": "they agree", "mean_from_8_to_12_in_the_cell": {"r²SCAN+rVV10": -0.8, "RPBE": -0.62, "rev-vdW-DF2": -0.75, "HSE06": -0.66}}, {"reaction": "I(g) → I(surface)", "mean_from_the_starting_surface": {"r²SCAN+rVV10": -2.28, "RPBE": -1.78, "rev-vdW-DF2": -2.23, "HSE06": -2.03}, "methods_on_its_sign": "they agree"}, {"reaction": "HI(g) → I(surface) + 1/2 H₂(g)", "mean_from_the_starting_surface": {"r²SCAN+rVV10": -1.19, "RPBE": -0.75, "rev-vdW-DF2": -1.11, "HSE06": -0.92}, "methods_on_its_sign": "they agree"}], "taking_off_an_atom": {"about": "The energy to take one atom of the surface into the gas, alone or with ligands from within 5 Å. PET-MAD-S ranked up to 12 unlike atoms that have enough within that reach, mostly with only their own and the nearest others, and DFT relaxed what the easiest of those left behind. That had no further search, so each value is an upper bound on its reaction's energy in this cell. A lone atom was taken from a modified site. Bonds and moves are net changes, since a like atom can drop into the hole. Only these products were tried.", "from_this_surface": [{"leaves_as": "InI₃(g)", "its_unpaired_electrons_in_r²SCAN+rVV10": 0, "energy_eV": {"r²SCAN+rVV10": 1.09, "RPBE": -0.21, "rev-vdW-DF2": 0.96, "HSE06": 0.29}, "methods_on_the_sign": "they disagree, though the two with dispersion agree", "bonds_cut": {"In–I": 1}, "its_ligands": "It had 3 of its 3 ligands already.", "atoms_tried": 2, "largest_move_of_the_rest_Å": 0.87, "with_the_rest_in_its_lowest_known_form": {"about": "Another calculation reached a lower structure of the remaining atoms, by taking InI₃ off the surface with added I (12 in the cell), in another structure of that surface. Getting there from this one may take several hops, which weren't calculated.", "energy_eV": {"r²SCAN+rVV10": 0.94, "RPBE": 0.84, "rev-vdW-DF2": 1.0, "HSE06": 0.7}}}, {"leaves_as": "PI₃(g)", "its_unpaired_electrons_in_r²SCAN+rVV10": 0, "energy_eV": {"r²SCAN+rVV10": 4.08, "RPBE": 2.15, "rev-vdW-DF2": 3.34, "HSE06": 3.31}, "methods_on_the_sign": "they agree", "bonds_cut": {"P–P": 2, "In–I": 2}, "its_ligands": "It had 1 of its 3 ligands, and took 2 from other atoms.", "atoms_tried": 4, "largest_move_of_the_rest_Å": 0.95, "with_the_rest_in_its_lowest_known_form": {"about": "Another calculation reached a lower structure of the remaining atoms, by taking PI₃ off the surface with added I (12 in the cell), in another structure of that surface. Getting there from this one may take several hops, which weren't calculated.", "energy_eV": {"r²SCAN+rVV10": 3.15, "RPBE": 2.52, "rev-vdW-DF2": 2.74, "HSE06": 2.95}}}, {"leaves_as": "InI(g)", "its_unpaired_electrons_in_r²SCAN+rVV10": 0, "energy_eV": {"r²SCAN+rVV10": 2.22, "RPBE": 1.17, "rev-vdW-DF2": 1.62, "HSE06": 1.8}, "methods_on_the_sign": "they agree", "bonds_cut": {"In–P": 2, "In–I": 2, "P–I": 1}, "net_bonds_gained_by_the_rest": {"P–P": 1, "P–I": 1}, "its_ligands": "It had 1 of its 1 ligand, but by the net change it left 1 of those behind, and took 1 from other atoms.", "atoms_tried": 2, "largest_move_of_the_rest_Å": 3.92}], "from_the_starting_surface": [{"leaves_as": "In(g)", "its_unpaired_electrons_in_r²SCAN+rVV10": 1, "energy_eV": {"r²SCAN+rVV10": 5.54, "RPBE": 4.17, "rev-vdW-DF2": 4.62, "HSE06": 5.3}, "methods_on_the_sign": "they agree", "bonds_cut": {"In–P": 3}, "net_bonds_gained_by_the_rest": {"P–P": 2, "In–P": -2}, "atoms_tried": 2, "largest_move_of_the_rest_Å": 1.55, "with_the_rest_in_its_lowest_known_form": {"about": "Another calculation reached a lower structure of the remaining atoms, by taking InO off the surface with added O (1 in the cell). Getting there from this one may take several hops, which weren't calculated.", "energy_eV": {"r²SCAN+rVV10": 5.02, "RPBE": 3.9, "rev-vdW-DF2": 4.41, "HSE06": 4.75}}}]}, "the_modified_layer": {"about": "All in r²SCAN+rVV10, as means over each group. For the surface's own atoms, two numbers are the values before and after the modification. Bonds are judged by distance. A back bond joins two of the starting surface's atoms, other than H and terminal groups, and counts as broken once it's 25% longer or another atom has gone into it. ICOHP (more negative for a stronger covalent bond, and not a bond energy) and the bond order ICOBI come from our DFT code's own, still provisional projection, and compare only between bonds of the same elements. Bader's charges are left out where their basins are in doubt. Löwdin's depend on the projection, and show only trends.", "added_atoms": [{"atoms": "5 I, bonded to 2 In", "height_over_those_Å": 1.33, "Bader_charge_e": -0.42, "Löwdin_charge_e": 0.03, "I–In": {"length_Å": 2.873, "range_Å": [2.81, 2.92], "ICOHP_eV": -3.47, "ICOBI": 0.63}}, {"atoms": "4 I, bonded to 1 In", "height_over_those_Å": 1.8, "Bader_charge_e": -0.41, "Löwdin_charge_e": -0.15, "I–In": {"length_Å": 2.679, "ICOHP_eV": -5.11, "ICOBI": 0.97}}, {"atoms": "1 I, bonded to 1 P", "height_over_those_Å": 1.61, "Bader_charge_e": -0.14, "Löwdin_charge_e": -0.02, "I–P": {"length_Å": 2.469, "ICOHP_eV": -4.52, "ICOBI": 0.94}}, {"atoms": "1 I, bonded to 2 In, with at least one of those over 0.6 Å above it", "height_over_those_Å": 0.39, "Bader_charge_e": -0.4, "Löwdin_charge_e": 0.03, "I–In": {"length_Å": 2.873, "range_Å": [2.79, 2.96], "ICOHP_eV": -3.45, "ICOBI": 0.63}}, {"atoms": "1 I, bonded to 1 In, with at least one of those over 0.6 Å above it", "height_over_those_Å": -1.57, "Bader_charge_e": -0.44, "Löwdin_charge_e": -0.2, "I–In": {"length_Å": 2.693, "ICOHP_eV": -4.83, "ICOBI": 0.9}}], "lowest_and_highest_added_atom_over_the_starting_top_Å": [-0.08, 5.88], "mean_distance_to_the_nearest_like_added_atom_Å": {"I": 4.07}, "the_surface's_atoms": [{"atoms": "5 In, bonded to 1 I of the added atoms", "rise_Å": -0.16, "Bader_charge_e": [0.92, 0.95], "change_of_Löwdin_charge_e": -0.01, "back_bonds_an_atom": {"before": 3.8, "kept": 2.8, "broken": 1.0, "new": {"P": 0.2}}, "kept_back_bonds": {"to": "P", "length_Å": [2.556, 2.53], "ICOHP_eV": [-4.41, -4.61], "ICOBI": [0.769, 0.827]}}, {"atoms": "3 In, bonded to 2 I of the added atoms", "rise_Å": 0.34, "Bader_charge_e": [0.87, 1.02], "change_of_Löwdin_charge_e": -0.12, "back_bonds_an_atom": {"before": 3.0, "kept": 2.0, "broken": 1.0}, "kept_back_bonds": {"to": "P", "length_Å": [2.514, 2.52], "ICOHP_eV": [-4.81, -4.57], "ICOBI": [0.883, 0.818]}}, {"atoms": "1 lifted In, bonded to 2 I of the added atoms", "rise_Å": 2.7, "Bader_charge_e": [0.87, 1.07], "change_of_Löwdin_charge_e": -0.11, "back_bonds_an_atom": {"before": 3.0, "kept": 0.0, "broken": 3.0, "new": {"P": 2.0}}}, {"atoms": "1 lifted In, bonded to 4 I of the added atoms", "rise_Å": 4.37, "Bader_charge_e": [0.87, 1.14], "change_of_Löwdin_charge_e": -0.09, "back_bonds_an_atom": {"before": 3.0, "kept": 0.0, "broken": 3.0}}, {"atoms": "1 lifted P, bonded to 1 I of the added atoms", "rise_Å": 4.27, "Bader_charge_e": [-0.82, 0.17], "change_of_Löwdin_charge_e": 0.54, "back_bonds_an_atom": {"before": 3.0, "kept": 0.0, "broken": 3.0, "new": {"P": 2.0}}}], "broken_back_bonds_in_the_cell": 14}, "levels_eV": {"about": "The edges are the highest filled and lowest empty levels on the mesh, from the vacuum over the top face. The whole slab's are often states of its untreated back, so the upper half's take only levels with a third or more of their weight above about the starting slab's middle, and can jump by 1 eV or more as a level crosses that share. They are a thin slab's, which may be surface states, and aren't the bulk's ionisation energy or electron affinity.", "edges": {"r²SCAN+rVV10": {"before": {"whole_slab": [-5.41, -4.01], "upper_half": [-5.41, -4.01]}, "after": {"whole_slab": [-6.19, -4.63], "upper_half": [-6.42, -4.63]}}, "HSE06": {"before": {"whole_slab": [-5.6, -3.83], "upper_half": [-5.6, -3.83]}, "after": {"whole_slab": [-6.46, -4.52], "upper_half": [-6.72, -4.52]}}}, "rise_of_the_vacuum_level_over_the_held_atoms'_potential": {"r²SCAN+rVV10": 0.72, "RPBE": 0.74, "rev-vdW-DF2": 0.69, "HSE06": 0.8}}, "other_structures": {"others_that_r²SCAN+rVV10_relaxed_to_within_0.01_to_0.2_eV_a_cell": 6, "some_with_other_sites_or_bonds (which needn't be the next lowest)": [{"r²SCAN+rVV10_energy_above_this_one_eV_a_cell": 0.07, "added_atoms": "7 I bonded to 1 In; 2 I bonded to 2 In; 1 I bonded to 1 In and 1 P; 1 I bonded to 1 In, with at least one of those over 0.6 Å above it; 1 I bonded to 2 In, with at least one of those over 0.6 Å above it. Broken bonds of the surface's own: 8. New ones: 5."}, {"r²SCAN+rVV10_energy_above_this_one_eV_a_cell": 0.2, "added_atoms": "9 I bonded to 1 In; 3 I bonded to 1 P. Broken bonds of the surface's own: 3. New ones: 3."}, {"r²SCAN+rVV10_energy_above_this_one_eV_a_cell": 1.99, "added_atoms": "6 I bonded to 1 In; 6 I bonded to 1 P. Broken bonds of the surface's own: 0."}]}, "structure": {"about": "Relaxed in r²SCAN+rVV10, in Cartesian Å, and without its 36 deepest atoms.", "cell": [[12.486, 0.0, 0.0], [0.0, 11.772, 0.0], [0.0, 0.0, 28.0]], "added": ["I 11.16 4.43 16.66", "I 2.50 9.47 16.59", "I 6.08 1.49 15.20", "I 1.65 1.88 14.86", "I 12.29 10.09 12.93", "I 8.29 10.31 12.89", "I 4.17 10.28 12.89", "I 4.26 4.51 12.83", "I 1.96 1.55 10.74", "I 10.49 1.53 10.73", "I 1.98 7.34 10.72", "I 10.53 7.36 10.70"], "others": ["P 9.43 3.73 15.05", "In 1.80 11.00 14.50", "P 8.91 5.72 14.20", "P 10.37 4.41 13.17", "In 6.45 2.64 12.83", "P 8.28 4.47 12.50", "P 6.25 7.63 10.79", "P 6.28 1.47 10.57", "In 8.23 11.59 10.53", "In 4.25 11.71 10.50", "In 8.08 6.00 10.38", "In 4.43 5.99 10.36", "P 12.48 10.51 8.74", "P 12.49 4.62 8.73", "In 6.25 8.74 8.51", "P 4.16 10.25 8.46", "P 4.15 4.37 8.45", "P 8.34 4.40 8.44", "In 6.26 2.93 8.43", "P 8.33 10.23 8.43", "In 1.92 8.98 8.30", "In 10.55 3.11 8.28", "In 1.92 3.10 8.27", "In 10.56 8.98 8.27"]}, "run_times": ["r²SCAN+rVV10 relaxation of the starting surface in our DFT code, with other functionals' single points (60 atoms): 1,436 s on 16 vCPUs (AMD EPYC 9755).", "r²SCAN+rVV10 relaxations of a gas in our DFT code, with other functionals' single points, 8 runs (1 to 4 atoms): 29 to 745 s each on 8 vCPUs (AMD EPYC, AMD EPYC 9755).", "relaxations with the treatment undone, on the learned potential PET-MAD-S (1.6): 26 s on 16 vCPUs (Intel Xeon Platinum 8488C).", "r²SCAN+rVV10 relaxations of the surfaces that products leave behind, in our DFT code, with other functionals' single points (59 atoms): 3,367 s on 16 vCPUs (AMD EPYC).", "HSE06 single points in our DFT code, from r²SCAN+rVV10's states (59 atoms): 3,872 s on 32 vCPUs (AMD EPYC 9755).", "basin hopping on the learned potentials PET-MAD-XS and PET-MAD-S (1.6), 7 runs (72 atoms): 769 to 1,710 s each on 16 vCPUs (AMD EPYC, Intel Xeon).", "random changes to structures, with no calculation: 4 s on 4 vCPUs (Intel Xeon).", "relaxations with a learned potential, and not DFT, 6 runs (72 atoms): 1 to 25 s each on one shared H100.", "r²SCAN+rVV10 relaxations of a coverage's candidates in our DFT code, with other functionals' single points, 3 runs (72 atoms): 1,878 to 7,178 s each on 16 vCPUs (AMD EPYC 9755, Intel Xeon).", "r²SCAN+rVV10 relaxations of the surfaces that products leave behind, in our DFT code, with other functionals' single points (70 atoms): 6,581 s on 32 vCPUs (AMD EPYC 9755).", "HSE06 single points in our DFT code, from r²SCAN+rVV10's states (72 atoms): 185 s on one H100."]}